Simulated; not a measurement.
{"formula": "Nb4Ge2C", "space_group": "Pbam", "property": "orbital make-up of the electronic states", "method": {"name": "r²SCAN, with Löwdin's projections of the states", "program": "our DFT code", "known_error": "In our tests on 61 crystals, our DFT code and VASP agreed within 0.05 eV on a centre and 1 point on a share nine times in ten, but another choice of orbitals often changes a share by 10 to 60% of itself, and typically moves a centre by 0.1 eV, or by 0.3 for an early metal's d and 0.7 for a metal's p."}, "notes": ["Our DFT code projects the states on free atoms' orbitals, made orthogonal by Löwdin's method, and our own script averages over energy, so counts and shares are approximate.", "A shell's centre is the mean energy of the middle 80% of its filled states, over all its element's atoms, and its marks are the means around their 10% and 90% points. Its count includes its share of the bonds, so a formally empty shell has one too.", "Energies are from the Fermi level, and states are counted down to −17 eV. A shell may have gaps between its marks, so its centre is a mean and needn't be a level. Weight in a distant band can pull a mark far out, and the centre too.", "Densities of states are of both spins, and are converged to about 5%, except beside narrow peaks and in dips. Those at the Fermi level are averaged over about 0.1 eV, so beside a steep edge they take in its tail.", "The rest of the states lies in shells that aren't named, such as most elements' outer s, or in no orbital, as between the atoms. Most metals' empty p shells aren't projected on, so their neighbours' counts and shares take in part of that weight."], "structure": {"cell": {"a": 6.916, "b": 9.853, "c": 3.274}, "sites": [["Nb", "4g", 0.1854, 0.0749, 0], ["Nb", "4h", 0.1332, 0.8005, 0.5], ["Ge", "4g", 0.0717, 0.3578, 0], ["C", "2b", 0, 0, 0.5]], "relaxed_in": "r²SCAN", "starting_structure": "a calculated one from the Alexandria database"}, "values": {"filled_shells": {"Nb 4d": {"electrons_per_atom": 4.2, "centre_eV": -2.54, "lower_mark_eV": -6.6, "upper_mark_eV": -0.6}, "Ge 4s": {"electrons_per_atom": 1.3, "centre_eV": -9.13, "lower_mark_eV": -10.3, "upper_mark_eV": -5.7}, "Ge 4p": {"electrons_per_atom": 2.8, "centre_eV": -3.17, "lower_mark_eV": -5.6, "upper_mark_eV": -1.4}, "C 2p": {"electrons_per_atom": 3.1, "centre_eV": -4.38, "lower_mark_eV": -5.5, "upper_mark_eV": -2.7}}, "states_at_the_fermi_level_per_eV_per_atom": 0.44, "mean_states_per_eV_per_atom_in_ranges_from_the_fermi_level": {"−1.5 to 0 eV": 0.63, "−0.3 to 0 eV": 0.37, "0 to 0.3 eV": 0.38, "0 to 1.5 eV": 0.51}, "shares_at_the_fermi_level_percent": {"Nb 4d": 85, "Ge 4p": 8, "C 2p": 1, "the rest": 5}, "states_at_the_fermi_level_per_eV_per_atom_of_its_element": {"Nb 4d": 0.66, "Ge 4s": 0.007, "Ge 4p": 0.12, "C 2p": 0.042}}, "ground_state": {"method": "r²SCAN", "program": "our DFT code", "energy_above_hull_meV_per_atom": 106, "magnetic_order": "none"}, "notes_on_the_results": {"notes": ["Within 1.5 eV of the Fermi level the density of states, per eV and atom and averaged over about 0.1 eV, is highest (0.86) at −0.65 eV. Within 1.5 eV of the Fermi level it is lowest (0.34) at +0.15 eV."]}, "run_times": {"this_property": ["Our DFT code, r²SCAN single point with density of states (14 atoms, 220 k-points, 1,400-point k-mesh for the density of states): 74 s on 16 vCPUs (Intel Xeon)."]}}